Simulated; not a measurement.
{"formula": "BaPd2As2", "space_group": "I4/mmm", "property": "the elastic constants, and the bulk, shear and Young's moduli, in a hybrid", "method": {"name": "small strains in a hybrid, starting from the crystal as relaxed in PBE0", "program": "dft", "run_in": "PBE0", "as_run": ["There are no elastic constants in PBE0. A strained cell's energy doesn't fit a stress that is linear in the strain, as happens near an instability. That was in r²SCAN at PBE0's lattice, where the cells are first relaxed, so none was run in PBE0."], "in_general": "The crystal is strained slightly along each independent direction, in the hybrid that relaxed it and its own magnetic order. Each cell's atoms are relaxed on a coarse k-mesh, and r²SCAN's change of stress on a fine one corrects for that, except in a magnetic or correlated insulator, or where a strain nearly closes r²SCAN's gap. The moduli are Hill's means at 0 K. The DFT code relaxes the crystal and each strained cell's atoms, and gives the stresses. Our own scripts combine them and fit the constants."}, "values": {"bulk_modulus_in_GPa": null, "shear_modulus_in_GPa": null, "Young's_modulus_in_GPa": null}, "structure": {"cell": {"a": 4.495, "c": 10.343}, "sites": [["Ba", "2a", 0, 0, 0], ["Pd", "4d", 0, 0.5, 0.25], ["As", "4e", 0, 0, 0.3739]], "relaxed_in": "PBE0", "starting_structure": "a calculated one from the Materials Project"}, "notes_on_the_results": {"notes": ["There are no elastic constants in PBE0. A strained cell's energy doesn't fit a stress that is linear in the strain, as happens near an instability. That was in r²SCAN at PBE0's lattice, where the cells are first relaxed, so none was run in PBE0."]}, "run_times": {"this_calculation": ["r²SCAN relaxation in a fixed cell for the elastic constants, 5 runs (5 atoms, 15×15×15 k-mesh): from 69 s (3 steps) to 5.4 min (10 steps) on 16 vCPUs, summing to 12 min."]}}